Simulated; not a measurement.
{"series": "Adatoms on monolayer MoS₂", "what_changes": "what is put in", "about": "These values are gathered from the members' own records, and the series may have further members that aren't given here. A pair of members is compared in the methods that have both. The methods disagree on it if two put it in opposite orders, each by more than any stated margin, and it's otherwise too close to tell if one is within that margin. Signs are counted likewise. A percentage is null where the mean size is within the margin. Agreement between methods doesn't show that they're right.", "quantities": [{"quantity": "the neutral defect's formation energy, with every element from its own phase, in eV", "methods_and_checks": ["Plane-wave DFT, of single defects or pairs in free-standing monolayers, in cells of 72 to 252 sites at Γ, with no spin–orbit coupling. Each charge's lowest shape and spin was searched for, and charged cells are corrected to a lone defect. HSE06, r²SCAN+rVV10 and rev-vdW-DF2 are relaxed on their own lattices. The screened hybrid, whose exact exchange follows the sheet's screening, is a single point on HSE06's structure. X_Y is X on a site of Y, v a vacancy, ad an adatom and i an interstitial. The levels missed their lab check, by about 15% of the gap against 12 that were measured on substrates, and ordered those no better than chance. HSE06's type of doping was right in 24 of 26 cases. No formation energy was checked against a measurement."], "members": [{"member": "H_ad", "HSE06": 1.6, "r²SCAN+rVV10": 1.57, "rev-vdW-DF2": 1.63}, {"member": "Li_ad", "note": "The defect overlaps its images, so this value depends on the cell's size. In r²SCAN+rVV10 it moves by +0.19 eV from Γ to the zone's boundary. In r²SCAN+rVV10 and rev-vdW-DF2 a carrier spreads over the cell, unlike in HSE06.", "HSE06": -0.19, "r²SCAN+rVV10": -0.38, "rev-vdW-DF2": -0.26}, {"member": "Be_ad", "HSE06": 2.23, "r²SCAN+rVV10": 2.24, "rev-vdW-DF2": 2.18}, {"member": "B_ad", "note": "At the charge 0 the same atoms were 0.6 eV lower as another defect, in HSE06, which isn't counted.", "HSE06": 3.48, "r²SCAN+rVV10": 3.47, "rev-vdW-DF2": 3.46}, {"member": "C_ad", "note": "At the charge 0 the adatom has sunk in and pushed the atom under it towards the other face, nearly as a split interstitial, so this isn't a plain adatom's value. At the charge 0 the same atoms were 1.9 eV lower as another defect, in HSE06, which isn't counted.", "HSE06": 5.38, "r²SCAN+rVV10": 5.43, "rev-vdW-DF2": 5.44}, {"member": "N_ad", "note": "At the charge 0 the same atoms were 1.6 eV lower as another defect, in HSE06, which isn't counted.", "HSE06": 4.04, "r²SCAN+rVV10": 3.67, "rev-vdW-DF2": 3.69}, {"member": "O_ad", "HSE06": -0.34, "r²SCAN+rVV10": -0.57, "rev-vdW-DF2": -0.57}, {"member": "F_ad", "HSE06": -0.25, "r²SCAN+rVV10": -0.53, "rev-vdW-DF2": -0.55}, {"member": "Na_ad", "note": "A carrier spreads over the cell, so this value depends on the cell's size. In r²SCAN+rVV10 it moves by +0.20 eV from Γ to the zone's boundary.", "HSE06": -0.18, "r²SCAN+rVV10": -0.47, "rev-vdW-DF2": -0.28}, {"member": "Al_ad", "note": "The defect overlaps its images, so this value depends on the cell's size. In r²SCAN+rVV10 it moves by +0.19 eV from Γ to the zone's boundary. In r²SCAN+rVV10 and rev-vdW-DF2 a carrier spreads over the cell, unlike in HSE06.", "HSE06": 2.1, "r²SCAN+rVV10": 2.07, "rev-vdW-DF2": 1.75}, {"member": "Si_ad", "HSE06": 3.41, "r²SCAN+rVV10": 3.28, "rev-vdW-DF2": 3.09}, {"member": "P_ad", "note": "At the charge 0 the same atoms were 1.4 eV lower as another defect, in HSE06, which isn't counted.", "HSE06": 2.91, "r²SCAN+rVV10": 2.77, "rev-vdW-DF2": 2.72}, {"member": "S_ad", "HSE06": 1.15, "r²SCAN+rVV10": 1.04, "rev-vdW-DF2": 1.03}, {"member": "Cl_ad", "HSE06": 0.77, "r²SCAN+rVV10": 0.46, "rev-vdW-DF2": 0.43}, {"member": "K_ad", "note": "A carrier spreads over the cell, so this value depends on the cell's size. In r²SCAN+rVV10 it moves by +0.22 eV from Γ to the zone's boundary.", "HSE06": -0.8, "r²SCAN+rVV10": -1.15, "rev-vdW-DF2": -0.9}, {"member": "Ca_ad", "note": "The defect overlaps its images, so this value depends on the cell's size. In r²SCAN+rVV10 it moves by +0.22 eV from Γ to the zone's boundary. In r²SCAN+rVV10 and rev-vdW-DF2 a carrier spreads over the cell, unlike in HSE06.", "HSE06": 0.67, "r²SCAN+rVV10": 0.33, "rev-vdW-DF2": 0.38}, {"member": "Ti_ad", "note": "At the charge 0 the same atoms were 0.5 eV lower as another defect, in HSE06, which isn't counted.", "HSE06": 2.31, "r²SCAN+rVV10": 2.42, "rev-vdW-DF2": 2.64}, {"member": "V_ad", "note": "Its reservoir is a metal that HSE06 suits poorly.", "HSE06": 1.97, "r²SCAN+rVV10": 2.46, "rev-vdW-DF2": 2.9}, {"member": "Cr_ad", "note": "Its reservoir is a metal that HSE06 suits poorly.", "HSE06": 2.01, "r²SCAN+rVV10": 2.36, "rev-vdW-DF2": 2.93}, {"member": "Mn_ad", "note": "Its reservoir is a metal that HSE06 suits poorly.", "HSE06": 1.82, "r²SCAN+rVV10": 2.19, "rev-vdW-DF2": 3.02}, {"member": "Fe_ad", "note": "Its reservoir is a metal that HSE06 suits poorly. At the charge 0, r²SCAN+rVV10 has another shape or spin than HSE06, and rev-vdW-DF2 starts from that.", "HSE06": 2.5, "r²SCAN+rVV10": 2.81, "rev-vdW-DF2": 2.74}, {"member": "Ni_ad", "note": "Its reservoir is a metal that HSE06 suits poorly.", "HSE06": 1.49, "r²SCAN+rVV10": 1.57, "rev-vdW-DF2": 1.45}, {"member": "Cu_ad", "HSE06": 2.12, "r²SCAN+rVV10": 2.34, "rev-vdW-DF2": 2.19}, {"member": "Zn_ad", "note": "At the charge 0, r²SCAN+rVV10 has another shape or spin than HSE06, and rev-vdW-DF2 starts from that.", "HSE06": 1.15, "r²SCAN+rVV10": 1.49, "rev-vdW-DF2": 0.94}, {"member": "Ga_ad", "note": "The defect overlaps its images, so this value depends on the cell's size. In r²SCAN+rVV10 it moves by +0.18 eV from Γ to the zone's boundary. In r²SCAN+rVV10 and rev-vdW-DF2 a carrier spreads over the cell, unlike in HSE06.", "HSE06": 1.5, "r²SCAN+rVV10": 1.52, "rev-vdW-DF2": 1.25}, {"member": "Ge_ad", "HSE06": 2.79, "r²SCAN+rVV10": 2.71, "rev-vdW-DF2": 2.48}, {"member": "As_ad", "note": "At the charge 0 the same atoms were 0.4 eV lower as another defect, in HSE06, which isn't counted.", "HSE06": 2.66, "r²SCAN+rVV10": 2.58, "rev-vdW-DF2": 2.54}, {"member": "Se_ad", "HSE06": 1.24, "r²SCAN+rVV10": 1.18, "rev-vdW-DF2": 1.18}, {"member": "Br_ad", "HSE06": 0.79, "r²SCAN+rVV10": 0.76, "rev-vdW-DF2": 0.73}, {"member": "Rb_ad", "note": "A carrier spreads over the cell, so this value depends on the cell's size. In r²SCAN+rVV10 it moves by +0.22 eV from Γ to the zone's boundary.", "HSE06": -0.93, "r²SCAN+rVV10": -1.29, "rev-vdW-DF2": -1.03}, {"member": "Sr_ad", "note": "The defect overlaps its images, so this value depends on the cell's size. In r²SCAN+rVV10 it moves by +0.24 eV from Γ to the zone's boundary. In r²SCAN+rVV10 and rev-vdW-DF2 a carrier spreads over the cell, unlike in HSE06.", "HSE06": 0.37, "r²SCAN+rVV10": -0.01, "rev-vdW-DF2": 0.09}, {"member": "Y_ad", "note": "At the charge 0 the same atoms were 0.7 eV lower as another defect, in HSE06, which isn't counted.", "HSE06": 1.9, "r²SCAN+rVV10": 1.62, "rev-vdW-DF2": 1.66}, {"member": "Zr_ad", "note": "At the charge 0 the same atoms were 1.5 eV lower as another defect, in HSE06, which isn't counted.", "HSE06": 3.2, "r²SCAN+rVV10": 2.98, "rev-vdW-DF2": 2.93}, {"member": "Nb_ad", "note": "At the charge 0 the same atoms were 1.4 eV lower as another defect, in HSE06, which isn't counted.", "HSE06": 4.04, "r²SCAN+rVV10": 4.09, "rev-vdW-DF2": 4.36}, {"member": "Mo_ad", "note": "At the charge 0, r²SCAN+rVV10 has another shape or spin than HSE06, and rev-vdW-DF2 starts from that. At the charge 0 the same atoms were 1.1 eV lower as another defect, in HSE06, which isn't counted.", "HSE06": 4.63, "r²SCAN+rVV10": 4.8, "rev-vdW-DF2": 5.03}, {"member": "Ru_ad", "note": "Its reservoir is a metal that HSE06 suits poorly.", "HSE06": 3.35, "r²SCAN+rVV10": 3.82, "rev-vdW-DF2": 3.96}, {"member": "Rh_ad", "note": "Its reservoir is a metal that HSE06 suits poorly.", "HSE06": 2.25, "r²SCAN+rVV10": 2.8, "rev-vdW-DF2": 2.82}, {"member": "Pd_ad", "note": "Its reservoir is a metal that HSE06 suits poorly.", "HSE06": 1.33, "r²SCAN+rVV10": 1.77, "rev-vdW-DF2": 1.68}, {"member": "Ag_ad", "HSE06": 2.02, "r²SCAN+rVV10": 2.29, "rev-vdW-DF2": 2.04}, {"member": "In_ad", "note": "The defect overlaps its images, so this value depends on the cell's size. In r²SCAN+rVV10 it moves by +0.18 eV from Γ to the zone's boundary. In r²SCAN+rVV10 and rev-vdW-DF2 a carrier spreads over the cell, unlike in HSE06.", "HSE06": 1.24, "r²SCAN+rVV10": 1.15, "rev-vdW-DF2": 1.05}, {"member": "Sn_ad", "HSE06": 2.39, "r²SCAN+rVV10": 2.27, "rev-vdW-DF2": 2.07}, {"member": "Sb_ad", "note": "At the charge 0, r²SCAN+rVV10 has another shape or spin than HSE06, and rev-vdW-DF2 starts from that.", "HSE06": 2.46, "r²SCAN+rVV10": 2.51, "rev-vdW-DF2": 2.43}, {"member": "Te_ad", "HSE06": 1.5, "r²SCAN+rVV10": 1.46, "rev-vdW-DF2": 1.42}, {"member": "I_ad", "HSE06": 0.88, "r²SCAN+rVV10": 0.88, "rev-vdW-DF2": 0.86}, {"member": "Cs_ad", "note": "A carrier spreads over the cell, so this value depends on the cell's size. In r²SCAN+rVV10 it moves by +0.23 eV from Γ to the zone's boundary.", "HSE06": -1.16, "r²SCAN+rVV10": -1.54, "rev-vdW-DF2": -1.26}, {"member": "Ba_ad", "note": "The defect overlaps its images, so this value depends on the cell's size. In r²SCAN+rVV10 it moves by +0.30 eV from Γ to the zone's boundary. In r²SCAN+rVV10 and r²SCAN+rVV10 in the large cell a carrier spreads over the cell, unlike in HSE06. At the charge 0, r²SCAN+rVV10 has another shape or spin than HSE06, and rev-vdW-DF2 starts from that.", "HSE06": -0.23, "r²SCAN+rVV10": -0.49, "rev-vdW-DF2": -0.19}, {"member": "La_ad", "note": "At the charge 0, r²SCAN+rVV10 has another shape or spin than HSE06, and rev-vdW-DF2 starts from that.", "HSE06": 1.3, "r²SCAN+rVV10": 1.11, "rev-vdW-DF2": 1.2}, {"member": "Lu_ad", "note": "At the charge 0, r²SCAN+rVV10 has another shape or spin than HSE06, and rev-vdW-DF2 starts from that. At the charge 0 the same atoms were 0.6 eV lower as another defect, in HSE06, which isn't counted.", "HSE06": 2.21, "r²SCAN+rVV10": 2.01, "rev-vdW-DF2": 2.04}, {"member": "Hf_ad", "note": "At the charge 0 the same atoms were 1.7 eV lower as another defect, in HSE06, which isn't counted.", "HSE06": 3.73, "r²SCAN+rVV10": 3.63, "rev-vdW-DF2": 3.57}, {"member": "Ta_ad", "note": "At the charge 0 the same atoms were 2.1 eV lower as another defect, in HSE06, which isn't counted.", "HSE06": 4.95, "r²SCAN+rVV10": 4.9, "rev-vdW-DF2": 4.81}, {"member": "W_ad", "note": "At the charge 0 the same atoms were 2.1 eV lower as another defect, in HSE06, which isn't counted.", "HSE06": 6.03, "r²SCAN+rVV10": 5.91, "rev-vdW-DF2": 5.66}, {"member": "Re_ad", "note": "Its reservoir is a metal that HSE06 suits poorly. At the charge 0 the same atoms were 1.3 eV lower as another defect, in HSE06, which isn't counted.", "HSE06": 5.86, "r²SCAN+rVV10": 5.85, "rev-vdW-DF2": 5.72}, {"member": "Os_ad", "note": "Its reservoir is a metal that HSE06 suits poorly. At the charge 0 the same atoms were 0.4 eV lower as another defect, in HSE06, which isn't counted.", "HSE06": 5.44, "r²SCAN+rVV10": 5.64, "rev-vdW-DF2": 5.58}, {"member": "Ir_ad", "note": "Its reservoir is a metal that HSE06 suits poorly.", "HSE06": 4.05, "r²SCAN+rVV10": 4.37, "rev-vdW-DF2": 4.25}, {"member": "Pt_ad", "note": "Its reservoir is a metal that HSE06 suits poorly.", "HSE06": 2.61, "r²SCAN+rVV10": 2.99, "rev-vdW-DF2": 2.81}, {"member": "Au_ad", "HSE06": 2.47, "r²SCAN+rVV10": 2.78, "rev-vdW-DF2": 2.46}, {"member": "Tl_ad", "note": "The defect overlaps its images, so this value depends on the cell's size. In r²SCAN+rVV10 it moves by +0.18 eV from Γ to the zone's boundary. In r²SCAN+rVV10 and rev-vdW-DF2 a carrier spreads over the cell, unlike in HSE06.", "HSE06": 0.86, "r²SCAN+rVV10": 0.82, "rev-vdW-DF2": 0.81}, {"member": "Pb_ad", "HSE06": 2.08, "r²SCAN+rVV10": 1.98, "rev-vdW-DF2": 1.97}, {"member": "Bi_ad", "HSE06": 2.24, "r²SCAN+rVV10": 2.22, "rev-vdW-DF2": 2.37}], "agreement": {"margin": 0.1, "all methods": {"on_each_member's_sign": {"agree": 58, "disagree": 0, "too_close_to_tell": 1}, "on_each_pair's_order": {"agree": 1519, "disagree": 77, "too_close_to_tell": 115}}, "r²SCAN+rVV10 against HSE06": {"on_each_member's_sign": {"agree": 58, "disagree": 0, "too_close_to_tell": 1}, "on_each_pair's_order": {"agree": 1569, "disagree": 31, "too_close_to_tell": 111}, "mean_difference": -0.0078, "mean_absolute_difference_as_percent_of_the_mean_size": 8.8, "mean_absolute_difference_in_changes_between_members_as_percent_of_their_mean_size": 14.9}, "rev-vdW-DF2 against HSE06": {"on_each_member's_sign": {"agree": 58, "disagree": 0, "too_close_to_tell": 1}, "on_each_pair's_order": {"agree": 1540, "disagree": 67, "too_close_to_tell": 104}, "mean_difference": 0.0, "mean_absolute_difference_as_percent_of_the_mean_size": 10.3, "mean_absolute_difference_in_changes_between_members_as_percent_of_their_mean_size": 17.5}}}, {"quantity": "the (+1/0) level, in eV above the middle of each method's own gap", "methods_and_checks": ["Plane-wave DFT, of single defects or pairs in free-standing monolayers, in cells of 72 to 252 sites at Γ, with no spin–orbit coupling. Each charge's lowest shape and spin was searched for, and charged cells are corrected to a lone defect. HSE06, r²SCAN+rVV10 and rev-vdW-DF2 are relaxed on their own lattices. The screened hybrid, whose exact exchange follows the sheet's screening, is a single point on HSE06's structure. X_Y is X on a site of Y, v a vacancy, ad an adatom and i an interstitial. The levels missed their lab check, by about 15% of the gap against 12 that were measured on substrates, and ordered those no better than chance. HSE06's type of doping was right in 24 of 26 cases. No formation energy was checked against a measurement."], "members": [{"member": "H_ad", "note": "HSE06's gap is 2.22 eV.", "HSE06": 0.19, "screened hybrid": 0.16, "r²SCAN+rVV10": 0.14, "rev-vdW-DF2": 0.13}, {"member": "Li_ad", "note": "HSE06's gap is 2.22 eV. The defect overlaps its images, so this value depends on the cell's size. In r²SCAN+rVV10 it moves by +0.19 eV from Γ to the zone's boundary. In the screened hybrid, r²SCAN+rVV10, rev-vdW-DF2 and r²SCAN+rVV10 with spin–orbit coupling a carrier spreads over the cell, unlike in HSE06.", "HSE06": 0.62, "screened hybrid": 0.64, "r²SCAN+rVV10": 0.48, "rev-vdW-DF2": 0.48}, {"member": "Be_ad", "note": "HSE06's gap is 2.22 eV.", "HSE06": 0.17, "screened hybrid": 0.27, "r²SCAN+rVV10": 0.26, "rev-vdW-DF2": 0.2}, {"member": "B_ad", "note": "HSE06's gap is 2.22 eV. At the charge 0 the same atoms were 0.6 eV lower as another defect, in HSE06, which isn't counted.", "HSE06": -0.06, "screened hybrid": 0.01, "r²SCAN+rVV10": 0.01, "rev-vdW-DF2": 0.06}, {"member": "C_ad", "note": "HSE06's gap is 2.22 eV. At the charge 0 the adatom has sunk in and pushed the atom under it towards the other face, nearly as a split interstitial, so this level may join two forms. At the charge +1, r²SCAN+rVV10 has another shape or spin than HSE06, and rev-vdW-DF2 starts from that. At the charge 0 the same atoms were 1.9 eV lower as another defect, in HSE06, which isn't counted.", "HSE06": -0.33, "screened hybrid": -0.31, "r²SCAN+rVV10": -0.31, "rev-vdW-DF2": -0.19}, {"member": "N_ad", "note": "HSE06's gap is 2.22 eV. At the charge +1 the same atoms were 1.1 eV lower as another defect, in r²SCAN+rVV10's rough search, which isn't counted. At the charge 0 the same atoms were 1.6 eV lower as another defect, in HSE06, which isn't counted.", "HSE06": -0.73, "screened hybrid": -0.83, "r²SCAN+rVV10": -0.71, "rev-vdW-DF2": -0.53}, {"member": "O_ad", "note": "No such level was found in or near the gap."}, {"member": "F_ad", "note": "HSE06's gap is 2.22 eV.", "HSE06": -0.18, "screened hybrid": -0.28, "r²SCAN+rVV10": -0.29, "rev-vdW-DF2": -0.39}, {"member": "Na_ad", "note": "HSE06's gap is 2.22 eV. A carrier spreads over the cell, so this is a shallow, band-like level whose depth is mostly set by the cell's size, above all in the screened hybrid. In r²SCAN+rVV10 it moves by +0.20 eV from Γ to the zone's boundary.", "HSE06": 0.65, "screened hybrid": 0.67, "r²SCAN+rVV10": 0.51, "rev-vdW-DF2": 0.5}, {"member": "Al_ad", "note": "HSE06's gap is 2.22 eV. The defect overlaps its images, so this value depends on the cell's size. In r²SCAN+rVV10 it moves by +0.19 eV from Γ to the zone's boundary. In r²SCAN+rVV10, rev-vdW-DF2 and r²SCAN+rVV10 with spin–orbit coupling a carrier spreads over the cell, unlike in HSE06.", "HSE06": 0.59, "screened hybrid": 0.6, "r²SCAN+rVV10": 0.45, "rev-vdW-DF2": 0.45}, {"member": "Si_ad", "note": "HSE06's gap is 2.22 eV.", "HSE06": 0.13, "screened hybrid": 0.05, "r²SCAN+rVV10": 0.05, "rev-vdW-DF2": 0.07}, {"member": "P_ad", "note": "HSE06's gap is 2.22 eV. At the charge 0 the same atoms were 1.4 eV lower as another defect, in HSE06, which isn't counted.", "HSE06": -0.47, "screened hybrid": -0.52, "r²SCAN+rVV10": -0.56, "rev-vdW-DF2": -0.65}, {"member": "S_ad", "note": "HSE06's gap is 2.22 eV. The defect overlaps its images, so this value depends on the cell's size.", "HSE06": -1.36, "screened hybrid": -1.3}, {"member": "Cl_ad", "note": "HSE06's gap is 2.22 eV.", "HSE06": -0.56, "screened hybrid": -0.62, "r²SCAN+rVV10": -0.6, "rev-vdW-DF2": -0.66}, {"member": "K_ad", "note": "HSE06's gap is 2.22 eV. A carrier spreads over the cell, so this is a shallow, band-like level whose depth is mostly set by the cell's size, above all in the screened hybrid. In r²SCAN+rVV10 it moves by +0.22 eV from Γ to the zone's boundary.", "HSE06": 0.67, "screened hybrid": 0.68, "r²SCAN+rVV10": 0.52, "rev-vdW-DF2": 0.52}, {"member": "Ca_ad", "note": "HSE06's gap is 2.22 eV. The defect overlaps its images, so this value depends on the cell's size. In r²SCAN+rVV10 it moves by +0.18 eV from Γ to the zone's boundary. In the screened hybrid, r²SCAN+rVV10, rev-vdW-DF2 and r²SCAN+rVV10 with spin–orbit coupling a carrier spreads over the cell, unlike in HSE06.", "HSE06": 0.62, "screened hybrid": 0.63, "r²SCAN+rVV10": 0.47, "rev-vdW-DF2": 0.46}, {"member": "Ti_ad", "note": "HSE06's gap is 2.22 eV. At the charge 0 the same atoms were 0.5 eV lower as another defect, in HSE06, which isn't counted.", "HSE06": 0.46, "screened hybrid": 0.4, "r²SCAN+rVV10": 0.3, "rev-vdW-DF2": 0.11}, {"member": "V_ad", "note": "HSE06's gap is 2.22 eV.", "HSE06": 0.38, "screened hybrid": 0.16, "r²SCAN+rVV10": 0.02, "rev-vdW-DF2": -0.19}, {"member": "Cr_ad", "note": "HSE06's gap is 2.22 eV.", "HSE06": 0.5, "screened hybrid": 0.4, "r²SCAN+rVV10": 0.32, "rev-vdW-DF2": 0.24}, {"member": "Mn_ad", "note": "HSE06's gap is 2.22 eV.", "HSE06": 0.54, "screened hybrid": 0.56, "r²SCAN+rVV10": 0.43, "rev-vdW-DF2": 0.16}, {"member": "Fe_ad", "note": "HSE06's gap is 2.22 eV. At the charge 0, r²SCAN+rVV10 has another shape or spin than HSE06, and rev-vdW-DF2 starts from that.", "HSE06": 0.49, "screened hybrid": 0.39, "r²SCAN+rVV10": 0.05, "rev-vdW-DF2": -0.24}, {"member": "Ni_ad", "note": "HSE06's gap is 2.22 eV.", "HSE06": -0.15, "screened hybrid": -0.68, "r²SCAN+rVV10": -0.86, "rev-vdW-DF2": -1.05}, {"member": "Cu_ad", "note": "HSE06's gap is 2.22 eV.", "HSE06": 0.46, "screened hybrid": 0.4, "r²SCAN+rVV10": 0.33, "rev-vdW-DF2": 0.19}, {"member": "Zn_ad", "note": "HSE06's gap is 2.22 eV. At the charge 0, r²SCAN+rVV10 has another shape or spin than HSE06, and rev-vdW-DF2 starts from that.", "HSE06": -0.76, "screened hybrid": -0.59, "r²SCAN+rVV10": -0.54, "rev-vdW-DF2": -0.97}, {"member": "Ga_ad", "note": "HSE06's gap is 2.22 eV. The defect overlaps its images, so this value depends on the cell's size. In r²SCAN+rVV10 it moves by +0.18 eV from Γ to the zone's boundary. In r²SCAN+rVV10, rev-vdW-DF2 and r²SCAN+rVV10 with spin–orbit coupling a carrier spreads over the cell, unlike in HSE06.", "HSE06": 0.6, "screened hybrid": 0.6, "r²SCAN+rVV10": 0.46, "rev-vdW-DF2": 0.46}, {"member": "Ge_ad", "note": "HSE06's gap is 2.22 eV.", "HSE06": 0.09, "screened hybrid": 0.01, "r²SCAN+rVV10": 0.0, "rev-vdW-DF2": 0.0}, {"member": "As_ad", "note": "HSE06's gap is 2.22 eV. At the charge 0 the same atoms were 0.4 eV lower as another defect, in HSE06, which isn't counted.", "HSE06": -0.3, "screened hybrid": -0.37, "r²SCAN+rVV10": -0.41, "rev-vdW-DF2": -0.53}, {"member": "Se_ad", "note": "HSE06's gap is 2.22 eV.", "HSE06": -1.32, "screened hybrid": -1.29, "r²SCAN+rVV10": -1.19, "rev-vdW-DF2": -1.14}, {"member": "Br_ad", "note": "HSE06's gap is 2.22 eV.", "HSE06": -0.73, "screened hybrid": -0.77, "r²SCAN+rVV10": -0.73, "rev-vdW-DF2": -0.76}, {"member": "Rb_ad", "note": "HSE06's gap is 2.22 eV. A carrier spreads over the cell, so this is a shallow, band-like level whose depth is mostly set by the cell's size, above all in the screened hybrid. In r²SCAN+rVV10 it moves by +0.22 eV from Γ to the zone's boundary.", "HSE06": 0.67, "screened hybrid": 0.69, "r²SCAN+rVV10": 0.52, "rev-vdW-DF2": 0.52}, {"member": "Sr_ad", "note": "HSE06's gap is 2.22 eV. The defect overlaps its images, so this value depends on the cell's size. In r²SCAN+rVV10 it moves by +0.16 eV from Γ to the zone's boundary. In r²SCAN+rVV10, rev-vdW-DF2 and r²SCAN+rVV10 with spin–orbit coupling a carrier spreads over the cell, unlike in HSE06.", "HSE06": 0.61, "screened hybrid": 0.59, "r²SCAN+rVV10": 0.47, "rev-vdW-DF2": 0.46}, {"member": "Y_ad", "note": "HSE06's gap is 2.22 eV. At the charge 0 the same atoms were 0.7 eV lower as another defect, in HSE06, which isn't counted.", "HSE06": 0.38, "screened hybrid": 0.37, "r²SCAN+rVV10": 0.31, "rev-vdW-DF2": 0.17}, {"member": "Zr_ad", "note": "HSE06's gap is 2.22 eV. At the charge 0 the same atoms were 1.5 eV lower as another defect, in HSE06, which isn't counted.", "HSE06": 0.33, "screened hybrid": 0.29, "r²SCAN+rVV10": 0.14, "rev-vdW-DF2": -0.18}, {"member": "Nb_ad", "note": "HSE06's gap is 2.22 eV. At the charge 0 the same atoms were 1.4 eV lower as another defect, in HSE06, which isn't counted.", "HSE06": 0.08, "screened hybrid": 0.01, "r²SCAN+rVV10": -0.06, "rev-vdW-DF2": -0.15}, {"member": "Mo_ad", "note": "HSE06's gap is 2.22 eV. At the charge 0, r²SCAN+rVV10 has another shape or spin than HSE06, and rev-vdW-DF2 starts from that. At the charge 0 the same atoms were 1.1 eV lower as another defect, in HSE06, which isn't counted.", "HSE06": 0.44, "screened hybrid": 0.33, "r²SCAN+rVV10": 0.24, "rev-vdW-DF2": -0.05}, {"member": "Ru_ad", "note": "HSE06's gap is 2.22 eV.", "HSE06": -0.06, "screened hybrid": -0.22, "r²SCAN+rVV10": -0.32, "rev-vdW-DF2": -0.51}, {"member": "Rh_ad", "note": "HSE06's gap is 2.22 eV.", "HSE06": -0.35, "screened hybrid": -0.49, "r²SCAN+rVV10": -0.6, "rev-vdW-DF2": -0.8}, {"member": "Pd_ad", "note": "HSE06's gap is 2.22 eV.", "HSE06": -1.12, "screened hybrid": -1.13, "r²SCAN+rVV10": -1.07, "rev-vdW-DF2": -1.12}, {"member": "Ag_ad", "note": "HSE06's gap is 2.22 eV.", "HSE06": 0.25, "screened hybrid": 0.2, "r²SCAN+rVV10": 0.14, "rev-vdW-DF2": -0.06}, {"member": "In_ad", "note": "HSE06's gap is 2.22 eV. The defect overlaps its images, so this value depends on the cell's size. In r²SCAN+rVV10 it moves by +0.18 eV from Γ to the zone's boundary. In r²SCAN+rVV10, rev-vdW-DF2 and r²SCAN+rVV10 with spin–orbit coupling a carrier spreads over the cell, unlike in HSE06.", "HSE06": 0.61, "screened hybrid": 0.6, "r²SCAN+rVV10": 0.46, "rev-vdW-DF2": 0.47}, {"member": "Sn_ad", "note": "HSE06's gap is 2.22 eV.", "HSE06": 0.2, "screened hybrid": 0.13, "r²SCAN+rVV10": 0.12, "rev-vdW-DF2": 0.07}, {"member": "Sb_ad", "note": "HSE06's gap is 2.22 eV. At the charge 0, r²SCAN+rVV10 has another shape or spin than HSE06, and rev-vdW-DF2 starts from that.", "HSE06": -0.25, "screened hybrid": -0.22, "r²SCAN+rVV10": -0.18, "rev-vdW-DF2": -0.35}, {"member": "Te_ad", "note": "HSE06's gap is 2.22 eV.", "HSE06": -1.07, "screened hybrid": -1.08, "r²SCAN+rVV10": -1.07, "rev-vdW-DF2": -1.05}, {"member": "I_ad", "note": "HSE06's gap is 2.22 eV.", "HSE06": -0.8, "screened hybrid": -0.82, "r²SCAN+rVV10": -0.78, "rev-vdW-DF2": -0.77}, {"member": "Cs_ad", "note": "HSE06's gap is 2.22 eV. A carrier spreads over the cell, so this is a shallow, band-like level whose depth is mostly set by the cell's size, above all in the screened hybrid. In r²SCAN+rVV10 it moves by +0.23 eV from Γ to the zone's boundary.", "HSE06": 0.67, "screened hybrid": 0.68, "r²SCAN+rVV10": 0.52, "rev-vdW-DF2": 0.52}, {"member": "Ba_ad", "note": "HSE06's gap is 2.22 eV. The defect overlaps its images, so this value depends on the cell's size. In r²SCAN+rVV10 it moves by +0.18 eV from Γ to the zone's boundary. In r²SCAN+rVV10, r²SCAN+rVV10 with spin–orbit coupling and r²SCAN+rVV10 in the large cell a carrier spreads over the cell, unlike in HSE06. At the charge +1, r²SCAN+rVV10 has another shape or spin than HSE06, and rev-vdW-DF2 starts from that. At the charge 0, r²SCAN+rVV10 has another shape or spin than HSE06, and rev-vdW-DF2 starts from that.", "HSE06": 0.56, "screened hybrid": 0.6, "r²SCAN+rVV10": 0.49, "rev-vdW-DF2": 0.44}, {"member": "La_ad", "note": "HSE06's gap is 2.22 eV. At the charge 0, r²SCAN+rVV10 has another shape or spin than HSE06, and rev-vdW-DF2 starts from that.", "HSE06": 0.58, "screened hybrid": 0.59, "r²SCAN+rVV10": 0.49, "rev-vdW-DF2": 0.29}, {"member": "Lu_ad", "note": "HSE06's gap is 2.22 eV. At the charge 0, r²SCAN+rVV10 has another shape or spin than HSE06, and rev-vdW-DF2 starts from that. At the charge 0 the same atoms were 0.6 eV lower as another defect, in HSE06, which isn't counted.", "HSE06": 0.54, "screened hybrid": 0.46, "r²SCAN+rVV10": 0.2, "rev-vdW-DF2": 0.43}, {"member": "Hf_ad", "note": "HSE06's gap is 2.22 eV. At the charge +1 the same atoms were 1.1 eV lower as another defect, in HSE06, which isn't counted. At the charge 0 the same atoms were 1.7 eV lower as another defect, in HSE06, which isn't counted.", "HSE06": 0.03, "screened hybrid": 0.17, "r²SCAN+rVV10": 0.0, "rev-vdW-DF2": -0.14}, {"member": "Ta_ad", "note": "HSE06's gap is 2.22 eV. At the charge +1 the same atoms were 1.5 eV lower as another defect, in HSE06, which isn't counted. At the charge 0 the same atoms were 2.1 eV lower as another defect, in HSE06, which isn't counted.", "HSE06": 0.01, "screened hybrid": 0.04, "r²SCAN+rVV10": -0.02, "rev-vdW-DF2": -0.02}, {"member": "W_ad", "note": "HSE06's gap is 2.22 eV. At the charge +1 the same atoms were 1.6 eV lower as another defect, in HSE06, which isn't counted. At the charge 0 the same atoms were 2.1 eV lower as another defect, in HSE06, which isn't counted.", "HSE06": -0.33, "screened hybrid": -0.28, "r²SCAN+rVV10": -0.34, "rev-vdW-DF2": -0.39}, {"member": "Re_ad", "note": "HSE06's gap is 2.22 eV. At the charge +1, r²SCAN+rVV10 has another shape or spin than HSE06, and rev-vdW-DF2 starts from that. At the charge +1 the same atoms were 1.5 eV lower as another defect, in r²SCAN+rVV10's rough search, which isn't counted. At the charge 0 the same atoms were 1.3 eV lower as another defect, in HSE06, which isn't counted.", "HSE06": -0.27, "screened hybrid": -0.35, "r²SCAN+rVV10": -0.33, "rev-vdW-DF2": -0.31}, {"member": "Os_ad", "note": "HSE06's gap is 2.22 eV. At the charge +1 the same atoms were 0.7 eV lower as another defect, in r²SCAN+rVV10's rough search, which isn't counted. At the charge 0 the same atoms were 0.4 eV lower as another defect, in HSE06, which isn't counted.", "HSE06": -0.32, "screened hybrid": -0.42, "r²SCAN+rVV10": -0.49, "rev-vdW-DF2": -0.61}, {"member": "Ir_ad", "note": "HSE06's gap is 2.22 eV.", "HSE06": -0.58, "screened hybrid": -0.64, "r²SCAN+rVV10": -0.68, "rev-vdW-DF2": -0.81}, {"member": "Pt_ad", "note": "HSE06's gap is 2.22 eV.", "HSE06": -1.11, "screened hybrid": -1.11, "r²SCAN+rVV10": -1.05, "rev-vdW-DF2": -1.1}, {"member": "Au_ad", "note": "HSE06's gap is 2.22 eV.", "HSE06": -0.37, "screened hybrid": -0.45, "r²SCAN+rVV10": -0.46, "rev-vdW-DF2": -0.52}, {"member": "Tl_ad", "note": "HSE06's gap is 2.22 eV. The defect overlaps its images, so this value depends on the cell's size. In r²SCAN+rVV10 it moves by +0.18 eV from Γ to the zone's boundary. In the screened hybrid, r²SCAN+rVV10, rev-vdW-DF2 and r²SCAN+rVV10 with spin–orbit coupling a carrier spreads over the cell, unlike in HSE06.", "HSE06": 0.62, "screened hybrid": 0.62, "r²SCAN+rVV10": 0.48, "rev-vdW-DF2": 0.47}, {"member": "Pb_ad", "note": "HSE06's gap is 2.22 eV.", "HSE06": 0.26, "screened hybrid": 0.19, "r²SCAN+rVV10": 0.18, "rev-vdW-DF2": 0.1}, {"member": "Bi_ad", "note": "HSE06's gap is 2.22 eV.", "HSE06": -0.24, "screened hybrid": -0.26, "r²SCAN+rVV10": -0.23, "rev-vdW-DF2": -0.24}], "agreement": {"margin": 0.1, "all methods": {"on_each_member's_sign": {"agree": 44, "disagree": 4, "too_close_to_tell": 10}, "on_each_pair's_order": {"agree": 1256, "disagree": 76, "too_close_to_tell": 321}}, "screened hybrid against HSE06": {"on_each_member's_sign": {"agree": 51, "disagree": 0, "too_close_to_tell": 7}, "on_each_pair's_order": {"agree": 1382, "disagree": 9, "too_close_to_tell": 262}, "mean_difference": -0.0348, "mean_absolute_difference_as_percent_of_the_mean_size": 13.5, "mean_absolute_difference_in_changes_between_members_as_percent_of_their_mean_size": 14.2}, "r²SCAN+rVV10 against HSE06": {"on_each_member's_sign": {"agree": 48, "disagree": 0, "too_close_to_tell": 9}, "on_each_pair's_order": {"agree": 1286, "disagree": 24, "too_close_to_tell": 286}, "mean_difference": -0.103, "mean_absolute_difference_as_percent_of_the_mean_size": 27.9, "mean_absolute_difference_in_changes_between_members_as_percent_of_their_mean_size": 23.3}, "rev-vdW-DF2 against HSE06": {"on_each_member's_sign": {"agree": 43, "disagree": 3, "too_close_to_tell": 11}, "on_each_pair's_order": {"agree": 1223, "disagree": 61, "too_close_to_tell": 312}, "mean_difference": -0.176, "mean_absolute_difference_as_percent_of_the_mean_size": 43.5, "mean_absolute_difference_in_changes_between_members_as_percent_of_their_mean_size": 34.6}}}, {"quantity": "the (0/-1) level, in eV above the middle of each method's own gap", "methods_and_checks": ["Plane-wave DFT, of single defects or pairs in free-standing monolayers, in cells of 72 to 252 sites at Γ, with no spin–orbit coupling. Each charge's lowest shape and spin was searched for, and charged cells are corrected to a lone defect. HSE06, r²SCAN+rVV10 and rev-vdW-DF2 are relaxed on their own lattices. The screened hybrid, whose exact exchange follows the sheet's screening, is a single point on HSE06's structure. X_Y is X on a site of Y, v a vacancy, ad an adatom and i an interstitial. The levels missed their lab check, by about 15% of the gap against 12 that were measured on substrates, and ordered those no better than chance. HSE06's type of doping was right in 24 of 26 cases. No formation energy was checked against a measurement."], "members": [{"member": "H_ad", "note": "HSE06's gap is 2.22 eV.", "HSE06": 1.02, "screened hybrid": 1.01, "r²SCAN+rVV10": 0.96, "rev-vdW-DF2": 0.78}, {"member": "Li_ad", "note": "No such level was found in or near the gap."}, {"member": "Be_ad", "note": "HSE06's gap is 2.22 eV. At the charge -1 the carrier is lower when spread over the cell in HSE06 and r²SCAN+rVV10, where a higher state that holds it is counted.", "HSE06": 1.51, "screened hybrid": 1.47, "r²SCAN+rVV10": 1.37, "rev-vdW-DF2": 1.45}, {"member": "B_ad", "note": "HSE06's gap is 2.22 eV. At the charge 0 the same atoms were 0.6 eV lower as another defect, in HSE06, which isn't counted. At the charge -1 the same atoms were 1.2 eV lower as another defect, in r²SCAN+rVV10's rough search, which isn't counted.", "HSE06": 1.04, "screened hybrid": 1.0, "r²SCAN+rVV10": 0.97, "rev-vdW-DF2": 0.97}, {"member": "C_ad", "note": "HSE06's gap is 2.22 eV. At the charges 0 and -1 the adatom has sunk in and pushed the atom under it towards the other face, nearly as a split interstitial, so this isn't a plain adatom's value. At the charge 0 the same atoms were 1.9 eV lower as another defect, in HSE06, which isn't counted. At the charge -1 the same atoms were 3.0 eV lower as another defect, in r²SCAN+rVV10's rough search, which may be this same form.", "HSE06": 1.17, "screened hybrid": 1.19, "r²SCAN+rVV10": 1.12, "rev-vdW-DF2": 0.97}, {"member": "N_ad", "note": "HSE06's gap is 2.22 eV. At the charge 0 the same atoms were 1.6 eV lower as another defect, in HSE06, which isn't counted.", "HSE06": 0.45, "screened hybrid": 0.42, "r²SCAN+rVV10": 0.36, "rev-vdW-DF2": 0.21}, {"member": "O_ad", "note": "No such level was found in or near the gap."}, {"member": "F_ad", "note": "HSE06's gap is 2.22 eV.", "HSE06": 0.37, "screened hybrid": 0.33, "r²SCAN+rVV10": 0.29, "rev-vdW-DF2": 0.13}, {"member": "Na_ad", "note": "No such level was found in or near the gap."}, {"member": "Al_ad", "note": "No such level was found in or near the gap."}, {"member": "Si_ad", "note": "HSE06's gap is 2.22 eV. At the charge -1 the carrier is lower when spread over the cell in HSE06 and r²SCAN+rVV10, where a higher state that holds it is counted.", "HSE06": 1.45, "screened hybrid": 1.47, "r²SCAN+rVV10": 1.33, "rev-vdW-DF2": 1.15}, {"member": "P_ad", "note": "HSE06's gap is 2.22 eV. At the charge 0 the same atoms were 1.4 eV lower as another defect, in HSE06, which isn't counted.", "HSE06": 0.9, "screened hybrid": 0.84, "r²SCAN+rVV10": 0.77, "rev-vdW-DF2": 0.61}, {"member": "S_ad", "note": "No such level was found in or near the gap."}, {"member": "Cl_ad", "note": "HSE06's gap is 2.22 eV.", "HSE06": 0.38, "screened hybrid": 0.34, "r²SCAN+rVV10": 0.3, "rev-vdW-DF2": 0.18}, {"member": "K_ad", "note": "No such level was found in or near the gap."}, {"member": "Ca_ad", "note": "No such level was found in or near the gap."}, {"member": "Ti_ad", "note": "HSE06's gap is 2.22 eV. At the charge 0 the same atoms were 0.5 eV lower as another defect, in HSE06, which isn't counted. At the charge -1 the same atoms were 1.3 eV lower as another defect, in r²SCAN+rVV10's rough search, which isn't counted.", "HSE06": 1.37, "screened hybrid": 1.28, "r²SCAN+rVV10": 1.16, "rev-vdW-DF2": 1.06}, {"member": "V_ad", "note": "No such level was found in or near the gap."}, {"member": "Cr_ad", "note": "No such level was found in or near the gap."}, {"member": "Mn_ad", "note": "No such level was found in or near the gap."}, {"member": "Fe_ad", "note": "HSE06's gap is 2.22 eV. At the charge 0, r²SCAN+rVV10 has another shape or spin than HSE06, and rev-vdW-DF2 starts from that. At the charge -1 the carrier is lower when spread over the cell in HSE06, where a higher state that holds it is counted.", "HSE06": 1.58, "screened hybrid": 1.37, "r²SCAN+rVV10": 1.22, "rev-vdW-DF2": 0.85}, {"member": "Ni_ad", "note": "No such level was found in or near the gap."}, {"member": "Cu_ad", "note": "HSE06's gap is 2.22 eV. The defect overlaps its images, so this value depends on the cell's size. In r²SCAN+rVV10 it moves by +0.17 eV from Γ to the zone's boundary. At the charge -1 the carrier is lower when spread over the cell in HSE06 and r²SCAN+rVV10, where a higher state that holds it is counted.", "HSE06": 1.52, "screened hybrid": 1.49, "r²SCAN+rVV10": 1.31, "rev-vdW-DF2": 1.16}, {"member": "Zn_ad", "note": "No such level was found in or near the gap."}, {"member": "Ga_ad", "note": "No such level was found in or near the gap."}, {"member": "Ge_ad", "note": "HSE06's gap is 2.22 eV. At the charge -1 the carrier is lower when spread over the cell in HSE06 and r²SCAN+rVV10, where a higher state that holds it is counted.", "HSE06": 1.58, "screened hybrid": 1.58, "r²SCAN+rVV10": 1.43, "rev-vdW-DF2": 1.22}, {"member": "As_ad", "note": "HSE06's gap is 2.22 eV. At the charge 0 the same atoms were 0.4 eV lower as another defect, in HSE06, which isn't counted.", "HSE06": 1.05, "screened hybrid": 0.98, "r²SCAN+rVV10": 0.9, "rev-vdW-DF2": 0.72}, {"member": "Se_ad", "note": "No such level was found in or near the gap."}, {"member": "Br_ad", "note": "HSE06's gap is 2.22 eV.", "HSE06": 0.5, "screened hybrid": 0.44, "r²SCAN+rVV10": 0.39, "rev-vdW-DF2": 0.27}, {"member": "Rb_ad", "note": "No such level was found in or near the gap."}, {"member": "Sr_ad", "note": "No such level was found in or near the gap."}, {"member": "Y_ad", "note": "HSE06's gap is 2.22 eV. At the charge 0 the same atoms were 0.7 eV lower as another defect, in HSE06, which isn't counted.", "HSE06": 1.25, "screened hybrid": 1.21, "r²SCAN+rVV10": 1.14, "rev-vdW-DF2": 1.03}, {"member": "Zr_ad", "note": "HSE06's gap is 2.22 eV. At the charge 0 the same atoms were 1.5 eV lower as another defect, in HSE06, which isn't counted. At the charge -1 the same atoms were 2.3 eV lower as another defect, in HSE06, which isn't counted.", "HSE06": 1.26, "screened hybrid": 1.23, "r²SCAN+rVV10": 1.19, "rev-vdW-DF2": 1.11}, {"member": "Nb_ad", "note": "HSE06's gap is 2.22 eV. At the charge 0 the same atoms were 1.4 eV lower as another defect, in HSE06, which isn't counted. At the charge -1 the same atoms were 2.3 eV lower as another defect, in r²SCAN+rVV10's rough search, which isn't counted.", "HSE06": 1.37, "screened hybrid": 1.35, "r²SCAN+rVV10": 1.25, "rev-vdW-DF2": 1.06}, {"member": "Mo_ad", "note": "HSE06's gap is 2.22 eV. At the charge 0, r²SCAN+rVV10 has another shape or spin than HSE06, and rev-vdW-DF2 starts from that. At the charge 0 the same atoms were 1.1 eV lower as another defect, in HSE06, which isn't counted.", "HSE06": 1.28, "screened hybrid": 1.17, "r²SCAN+rVV10": 1.02, "rev-vdW-DF2": 0.82}, {"member": "Ru_ad", "note": "HSE06's gap is 2.22 eV.", "HSE06": 0.94, "screened hybrid": 0.84, "r²SCAN+rVV10": 0.74, "rev-vdW-DF2": 0.54}, {"member": "Rh_ad", "note": "HSE06's gap is 2.22 eV.", "HSE06": 0.58, "screened hybrid": 0.44, "r²SCAN+rVV10": 0.34, "rev-vdW-DF2": 0.2}, {"member": "Pd_ad", "note": "No such level was found in or near the gap."}, {"member": "Ag_ad", "note": "HSE06's gap is 2.22 eV. At the charge -1 the carrier is lower when spread over the cell in HSE06, where a higher state that holds it is counted.", "HSE06": 1.46, "screened hybrid": 1.39, "r²SCAN+rVV10": 1.27, "rev-vdW-DF2": 1.07}, {"member": "In_ad", "note": "No such level was found in or near the gap."}, {"member": "Sn_ad", "note": "No such level was found in or near the gap."}, {"member": "Sb_ad", "note": "HSE06's gap is 2.22 eV. At the charge 0, r²SCAN+rVV10 has another shape or spin than HSE06, and rev-vdW-DF2 starts from that.", "HSE06": 1.37, "screened hybrid": 1.23, "r²SCAN+rVV10": 1.07, "rev-vdW-DF2": 0.86}, {"member": "Te_ad", "note": "HSE06's gap is 2.22 eV.", "HSE06": 1.52, "screened hybrid": 1.43, "r²SCAN+rVV10": 1.34, "rev-vdW-DF2": 1.22}, {"member": "I_ad", "note": "HSE06's gap is 2.22 eV.", "HSE06": 0.67, "screened hybrid": 0.62, "r²SCAN+rVV10": 0.55, "rev-vdW-DF2": 0.4}, {"member": "Cs_ad", "note": "No such level was found in or near the gap."}, {"member": "Ba_ad", "note": "No such level was found in or near the gap."}, {"member": "La_ad", "note": "HSE06's gap is 2.22 eV. At the charge 0, r²SCAN+rVV10 has another shape or spin than HSE06, and rev-vdW-DF2 starts from that.", "HSE06": 1.4, "screened hybrid": 1.3, "r²SCAN+rVV10": 1.17, "rev-vdW-DF2": 1.06}, {"member": "Lu_ad", "note": "HSE06's gap is 2.22 eV. At the charge 0, r²SCAN+rVV10 has another shape or spin than HSE06, and rev-vdW-DF2 starts from that. At the charge -1, r²SCAN+rVV10 has another shape or spin than HSE06, and rev-vdW-DF2 starts from that. At the charge -1 the carrier is lower when spread over the cell in r²SCAN+rVV10, where a higher state that holds it is counted. At the charge 0 the same atoms were 0.6 eV lower as another defect, in HSE06, which isn't counted. At the charge -1 the same atoms were 1.0 eV lower as another defect, in r²SCAN+rVV10's rough search, which isn't counted.", "HSE06": 1.39, "screened hybrid": 1.38, "r²SCAN+rVV10": 1.27, "rev-vdW-DF2": 1.13}, {"member": "Hf_ad", "note": "HSE06's gap is 2.22 eV. At the charge 0 the same atoms were 1.7 eV lower as another defect, in HSE06, which isn't counted. At the charge -1 the same atoms were 2.5 eV lower as another defect, in HSE06, which isn't counted.", "HSE06": 1.25, "screened hybrid": 1.26, "r²SCAN+rVV10": 1.17, "rev-vdW-DF2": 1.14}, {"member": "Ta_ad", "note": "HSE06's gap is 2.22 eV. At the charge -1 the adatom has sunk in and pushed the atom under it towards the other face, nearly as a split interstitial, so this isn't a plain adatom's value. At the charge 0 the same atoms were 2.1 eV lower as another defect, in HSE06, which isn't counted. At the charge -1 the same atoms were 1.8 eV lower as another defect, in r²SCAN+rVV10, which isn't counted.", "HSE06": 0.96, "screened hybrid": 1.01, "r²SCAN+rVV10": 0.93, "rev-vdW-DF2": 0.85}, {"member": "W_ad", "note": "HSE06's gap is 2.22 eV. At the charge 0 the same atoms were 2.1 eV lower as another defect, in HSE06, which isn't counted. At the charge -1 the same atoms were 1.9 eV lower as another defect, in r²SCAN+rVV10's rough search, which isn't counted.", "HSE06": 0.87, "screened hybrid": 0.89, "r²SCAN+rVV10": 0.84, "rev-vdW-DF2": 0.84}, {"member": "Re_ad", "note": "HSE06's gap is 2.22 eV. At the charge 0 the same atoms were 1.3 eV lower as another defect, in HSE06, which isn't counted. At the charge -1 the same atoms were 1.4 eV lower as another defect, in r²SCAN+rVV10's rough search, which isn't counted.", "HSE06": 0.69, "screened hybrid": 0.73, "r²SCAN+rVV10": 0.64, "rev-vdW-DF2": 0.56}, {"member": "Os_ad", "note": "HSE06's gap is 2.22 eV. At the charge 0 the same atoms were 0.4 eV lower as another defect, in HSE06, which isn't counted.", "HSE06": 0.79, "screened hybrid": 0.73, "r²SCAN+rVV10": 0.66, "rev-vdW-DF2": 0.51}, {"member": "Ir_ad", "note": "HSE06's gap is 2.22 eV.", "HSE06": 0.45, "screened hybrid": 0.38, "r²SCAN+rVV10": 0.31, "rev-vdW-DF2": 0.2}, {"member": "Pt_ad", "note": "HSE06's gap is 2.22 eV.", "HSE06": 1.45, "screened hybrid": 1.34, "r²SCAN+rVV10": 1.25, "rev-vdW-DF2": 1.14}, {"member": "Au_ad", "note": "HSE06's gap is 2.22 eV.", "HSE06": 1.17, "screened hybrid": 1.1, "r²SCAN+rVV10": 0.97, "rev-vdW-DF2": 0.75}, {"member": "Tl_ad", "note": "No such level was found in or near the gap."}, {"member": "Pb_ad", "note": "No such level was found in or near the gap."}, {"member": "Bi_ad", "note": "HSE06's gap is 2.22 eV. At the charge -1 the carrier is lower when spread over the cell in HSE06 and r²SCAN+rVV10, where a higher state that holds it is counted.", "HSE06": 1.59, "screened hybrid": 1.56, "r²SCAN+rVV10": 1.38, "rev-vdW-DF2": 0.92}], "agreement": {"margin": 0.1, "all methods": {"on_each_member's_sign": {"agree": 36, "disagree": 0}, "on_each_pair's_order": {"agree": 425, "disagree": 33, "too_close_to_tell": 172}}, "screened hybrid against HSE06": {"on_each_member's_sign": {"agree": 36, "disagree": 0}, "on_each_pair's_order": {"agree": 501, "disagree": 0, "too_close_to_tell": 129}, "mean_difference": -0.05, "mean_absolute_difference_as_percent_of_the_mean_size": 5.4, "mean_absolute_difference_in_changes_between_members_as_percent_of_their_mean_size": 13.8}, "r²SCAN+rVV10 against HSE06": {"on_each_member's_sign": {"agree": 36, "disagree": 0}, "on_each_pair's_order": {"agree": 477, "disagree": 2, "too_close_to_tell": 151}, "mean_difference": -0.145, "mean_absolute_difference_as_percent_of_the_mean_size": 13.2, "mean_absolute_difference_in_changes_between_members_as_percent_of_their_mean_size": 19.7}, "rev-vdW-DF2 against HSE06": {"on_each_member's_sign": {"agree": 36, "disagree": 0}, "on_each_pair's_order": {"agree": 429, "disagree": 31, "too_close_to_tell": 170}, "mean_difference": -0.291, "mean_absolute_difference_as_percent_of_the_mean_size": 26.4, "mean_absolute_difference_in_changes_between_members_as_percent_of_their_mean_size": 37.1}}}]}